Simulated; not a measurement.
{"formula": "Cu14AuSn", "space_group": "Amm2", "property": "Mössbauer parameters", "of": {"nucleus": "119Sn"}, "method": {"name": "r²SCAN", "program": "dft", "known_error": "In our tests its isomer shifts missed 27 measured ones by 0.12 mm/s on average, and its splittings were typically a quarter off, and too large for tin(II)."}, "notes": ["The parameters are for atoms at rest. Velocities are for the γ ray of 23.87 keV. The splitting has the sign of eQVzz, for the excited level's tabulated quadrupole moment Q of −132 mb (Stone, IAEA, INDC(NDS)-0833, 2021).", "The isomer shift is against CaSnO₃ or SnO₂, from the density at the nucleus by a straight line that is fitted to the measured shifts of 27 sites. How well it ranks similar crystals hasn't been tested.", "Spin–orbit coupling is left out, which can move the gradients at and beside Au and Sn. In our tests it moved some heavy elements' by next to nothing, and Bi's in Bi₂Se₃ by over half.", "Where the asymmetry is near 1, the signs and Vzz's axis say little."], "structure": {"cell": {"a": 8.478, "b": 5.317, "c": 8.937}, "sites": [["Cu", "2a", 0, 0, 0], ["Cu", "2a", 0, 0, 0.4995], ["Cu", "4c", 0.24, 0, 0.1666], ["Cu", "4c", 0.2411, 0, 0.6671], ["Cu", "4d", 0, 0.2502, 0.2474], ["Cu", "4e", 0.5, 0.249, 0.0918], ["Cu", "8f", 0.2341, 0.2488, 0.9222], ["Au", "2b", 0.5, 0, 0.8424], ["Sn", "2b", 0.5, 0, 0.3422]], "relaxed_in": "r²SCAN", "starting_structure": "a calculated one from the Alexandria database"}, "values": {"sites": {"Sn": {"isomer_shift_mm_per_s": 1.5, "quadrupole_splitting_mm_per_s": 0.4, "Vzz_1e21_V_per_m2": -4.28, "asymmetry": 0.85, "Vzz_axis": "along c"}}}, "ground_state": {"method": "r²SCAN", "program": "dft", "energy_above_hull_meV_per_atom": 66, "magnetic_order": "none"}, "notes_on_the_results": {"notes": ["At Sn, a coarser mesh of k-points changes the quadrupole splitting by 0.07 mm/s.", "By Löwdin's projections, Sn's valence shell holds 1.50 s and 3.42 p electrons, of which the p orbital along the axis of Vzz holds 1.17 electrons, and the two across it 1.13 each on average. These counts move charge from anions to cations, so they compare only between sites with like neighbours, and to about 0.03 electron. In our tests an imbalance of under 0.2 electron followed the gradient poorly. In a few test crystals an s electron was worth about +3.6 mm/s of shift, and a p electron −0.4."]}, "run_times": {"this_property": ["r²SCAN single point with electric field gradients, 2 runs (16 atoms): 50 s (500 k-points) and 73 s (1,008 k-points) on 16 vCPUs (Intel Xeon).", "r²SCAN single point (16 atoms, 1,024 k-points): 2.4 min on 16 vCPUs (Intel Xeon).", "Together these used 70 vCPU-minutes."]}}